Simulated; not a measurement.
{"formula": "ScMg3Co8", "space_group": "P3m1", "property": "plasma frequency and Fermi velocity", "method": {"name": "r²SCAN", "program": "The DFT code and BoltzTraP2 26.3.1", "known_error": "In our tests on 28 metals, its plasma frequencies missed the measured ones by 13% in the median and were mostly too high, most of all in the magnets Fe and FeSn, at 1.7 and 2.6 times the measured."}, "notes": ["BoltzTraP2 interpolated the bands from 173 irreducible k-points. The sums over the Fermi surface are at 300 K, without spin–orbit coupling. The plasma frequency is Drude's, unscreened. All electrons are taken to have one mean free path λ, which isn't calculated. Correlations that make electrons heavier are left out.", "These are the figures of the magnetic order that is given, and can change much with that order.", "The remaining notes are on the crystal's structure and ground state.", "r²SCAN puts the magnetic metals Cr, Fe and Co too low in energy beside many of their compounds, so one that has been made can seem unstable, most of all where that element is among its competing phases.", "r²SCAN can give a metal moments that are too large, or that the real one lacks, and can choose the wrong order."], "values": {"plasma_frequency_eV": 4.43, "rms_fermi_velocity_1e5_m_per_s": 3.71, "resistivity_times_mean_free_path_1e-16_ohm_m2": 11.5, "lowest_plasma_frequency_eV": 4.15, "highest_plasma_frequency_eV": 4.56, "resistivity_times_mean_free_path_along_best_axis_1e-16_ohm_m2": 10.6, "resistivity_times_mean_free_path_along_worst_axis_1e-16_ohm_m2": 13.7, "spin_polarisation_of_current_percent": 46}, "structure": {"cell": {"a": 4.836, "c": 7.901}, "sites": [["Sc", "1a", 0, 0, 0], ["Mg", "1a", 0, 0, 0.3782], ["Mg", "1b", "1/3", "2/3", 0.4962], ["Mg", "1b", "1/3", "2/3", 0.8678], ["Co", "1c", "2/3", "1/3", 0.4324], ["Co", "1c", "2/3", "1/3", 0.9359], ["Co", "3d", 0.4968, 0.5032, 0.1859], ["Co", "3d", 0.8355, 0.1645, 0.6847]], "relaxed_in": "r²SCAN", "starting_structure": "a calculated one from the Alexandria database"}, "ground_state": {"method": "r²SCAN", "program": "dft", "energy_above_hull_meV_per_atom": 11, "magnetic_order": "ferromagnetic"}, "notes_on_the_results": {"notes": ["The plasma frequency is 4.56 eV in the ab plane and 4.15 along c, with a root mean square of 4.43.", "The resistivity times λ is 10.6 × 10⁻¹⁶ Ω m² in the ab plane and 13.7 along c, with a harmonic mean of 11.5.", "The mean plasma frequency is 3.79 eV for the majority spin and 2.29 eV for the minority spin, which add in squares. In these sums the two spins have 0.16 and 0.57 states per eV and atom, with root-mean-square velocities of 6.84 and 2.17 × 10⁵ m/s. With one relaxation time, the current's spin polarisation is 46%, in favour of the majority spin."]}, "run_times": {"this_property": ["r²SCAN single point with band energies, 3 runs (12 atoms, 700 k-points, spin-polarised): from 25 s (bands at 69 k-points) to 73 s (bands at 320 k-points) on 16 vCPUs (AMD EPYC), summing to 2.3 min.", "BoltzTraP2, band interpolation and Boltzmann transport, 2 runs (12 atoms, 20 bands): 16 s (69 irreducible k-points) and 17 s (173 irreducible k-points) on 4 vCPUs (AMD EPYC).", "Together these used 40 vCPU-minutes."]}}